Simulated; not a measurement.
{"material": "amorphous SiO₂/largely crystalline HfO₂ with an oxide layer of 75% V and 25% Sc", "family": "dipole layers between amorphous silica and largely crystalline hafnia", "design": {"dopant": "V", "codopant": "Sc", "share": 25}, "added_cations_1e14_per_cm2": {"Sc": 1.81, "V": 5.44}, "method": "Learned potentials made this structure. NEP89 quenched the two films, and PET-MAD relaxed them, and then, with every mass set to 25 u, melted the middle of the stack at 5000 K, held it at 3200 K for 4.5 ps, cooled it to 1400 K in 9 ps and then to 100 K, and relaxed it. r²SCAN at 500 eV (PAW, Γ point, dipole correction) then relaxed it for up to 12 steps, towards 0.12 eV/Å. Atoms tagged 0 stayed where the potentials put them, and those tagged 2 moved as one body. The undoped stacks' and crystalline oxides' values were calculated beforehand in the DFT code, with the same PAW files. A threshold shift is the vacuum step of a blank, which is the same stack with a layer of HfO₂, less this stack's.", "check_against_measurements": "This method missed its check: for six elements, differences between mean shifts were 0.32 V off, where 0.25 was allowed and predicting no change gives 0.44. That supports a large change's direction, and not its size. The other quantities are unchecked. Measured with Sc alone, in other stacks: −0.05 V for a whole film of its oxide, with fixed charge taken out (Adachi et al., ECS Transactions 11(4), 157, 2007). No measured shift was compared for V.", "limits": "There is no silicon channel, gate metal or fixed charge, and the layer was put at the interface by hand. The potentials have no explicit long-range electrostatics. PET-MAD's energies favour large dipoles more than r²SCAN's do, so it probably exaggerates differences between layers. The slab's free faces can set its gap. The melt's height is fixed by an assumed volume for each oxide, which the added thickness mostly repeats.", "note": "This is one small glass. Its step scatters from glass to glass by 0.6 to 1.2 V, depending on the layer, so only the mean of many is a prediction. A state's shares are as the DFT code divides it among the atoms, and another division would give other shares.", "zero_of_the_shifts": "The blank only adds HfO₂ to HfO₂, which should shift nothing, yet its vacuum step lies 0.26 ± 0.05 V from that of the stack with no layer, for an unknown cause. So the zero of these shifts is unsure by about that much, and those from the blank were mostly more negative than the measured ones. This layer's mean shift is negative from the blank and positive from the stack with no layer, so the calculation doesn't show which way it moves a threshold.", "threshold_shift_of_all_cells_V": {"mean": -0.127, "standard_error": 0.072, "cells": 121, "mean_from_the_stack_with_no_layer": 0.141}, "r2SCAN": {"vacuum_step_hafnia_less_silica_eV": -1.681, "slab_gap_eV": 1.725, "highest_filled_state_shares": {"O": 0.95, "Si": 0.02, "Hf": 0.01, "Sc": 0.01, "V": 0.02}, "lowest_empty_state_shares": {"O": 0.25, "Si": 0.0, "Hf": 0.03, "Sc": 0.0, "V": 0.72}, "threshold_shift_V": -0.176, "largest_force_left_eV_per_angstrom": 0.102, "dopants": {"Sc": {"effective_coordination_number": 5.43, "oxygen_bond_angstrom": 2.114, "share_of_its_oxygens_on_Si": 0.3, "share_of_its_oxygens_on_Hf": 0.3}, "V": {"effective_coordination_number": 4.08, "oxygen_bond_angstrom": 1.745, "share_of_its_oxygens_on_Si": 0.24, "share_of_its_oxygens_on_Hf": 0.56}}, "Si_O_Si_bridges": 43, "oxygens_on_one_Si": 10, "O_O_bonds": 0}, "structure_from_the_learned_potentials": {"cell_angstrom": [10.5, 10.5, 30.0], "elements": "O O Si O Si O O O O O Si Si O O O O O O O Si O O Si O O O O O Si O O O O Si O Si O Si O O Si O O O Si O O O Si O Si Si Si Si Si O O O O O O O O O Si Si Si Si O Si O Si Hf O O O Hf Hf O O O O O O Hf Hf O O O O O O O O O O O O O O O Hf Hf O O Hf Hf O O Hf Hf O O O Hf O O Hf Hf Hf O Hf O O O O O Hf O O Hf Hf O Hf O O O O Hf Hf O O Hf Hf O O O Sc O O O V V O O O Sc O V V O O O V V O O O O O", "tags": "00010011011110000011101100110101000001010110010010111111110011111000000011221221212122212111122122222211211112222122112211212112221121111212111211111111111111111111111111", "positions_angstrom": [[3.497, 2.172, 6.407], [4.709, 10.22, 8.734], [0.591, 2.062, 8.769], [7.409, 2.545, 9.512], [2.102, 1.363, 6.418], [1.678, 7.81, 5.31], [0.8, 2.26, 10.331], [4.787, 4.624, 13.007], [9.574, 1.588, 8.426], [8.784, 0.49, 10.595], [6.055, 3.378, 9.292], [10.179, 5.714, 11.978], [6.132, 10.299, 11.132], [1.025, 2.388, 5.752], [9.637, 4.157, 6.5], [4.038, 8.484, 5.962], [7.383, 0.137, 8.376], [5.687, 0.768, 6.567], [4.638, 8.376, 10.67], [5.055, 5.146, 11.498], [10.368, 6.085, 10.405], [10.448, 8.305, 9.042], [4.72, 9.978, 10.394], [5.456, 3.807, 10.701], [1.365, 6.654, 7.69], [8.922, 6.267, 8.121], [8.175, 7.502, 10.242], [2.264, 7.76, 9.974], [2.509, 8.99, 6.068], [10.273, 9.724, 12.427], [2.26, 10.498, 5.542], [3.472, 0.201, 11.184], [4.19, 7.248, 8.338], [8.236, 1.189, 9.244], [9.948, 6.637, 5.775], [6.011, 10.142, 7.709], [7.526, 5.428, 6.081], [3.79, 7.253, 9.912], [5.747, 3.474, 6.482], [3.829, 5.838, 10.691], [4.978, 2.168, 7.022], [0.178, 6.883, 13.015], [0.401, 4.273, 12.185], [4.911, 2.234, 8.665], [9.001, 5.64, 6.629], [7.438, 8.283, 12.55], [5.216, 6.1, 6.442], [1.629, 1.094, 7.966], [0.712, 2.7, 11.881], [0.963, 3.523, 8.129], [5.076, 6.047, 16.215], [9.479, 7.043, 9.417], [6.666, 9.73, 12.605], [3.301, 1.086, 12.558], [7.6, 6.961, 11.662], [6.188, 6.252, 11.476], [5.065, 6.936, 14.898], [2.169, 2.257, 12.437], [6.573, 4.87, 8.535], [2.074, 9.091, 7.62], [7.868, 0.266, 13.024], [8.566, 5.773, 12.238], [9.966, 1.865, 12.483], [4.808, 1.809, 12.598], [9.219, 0.473, 12.152], [6.244, 4.941, 6.928], [4.938, 7.596, 6.97], [1.471, 7.997, 8.616], [6.199, 8.6, 7.242], [1.042, 6.544, 6.091], [1.518, 5.007, 5.807], [0.704, 3.779, 6.527], [9.839, 3.787, 20.503], [9.899, 2.488, 18.904], [6.371, 6.566, 22.875], [9.871, 4.043, 22.685], [6.32, 3.869, 20.508], [8.12, 5.451, 23.167], [8.116, 9.33, 24.621], [8.124, 10.459, 20.934], [6.371, 4.042, 22.684], [9.935, 10.481, 19.181], [2.87, 6.566, 22.877], [3.516, 9.607, 16.329], [4.62, 5.452, 23.167], [1.119, 0.203, 23.153], [8.124, 6.891, 24.687], [1.142, 10.469, 21.004], [9.87, 1.323, 22.867], [1.25, 5.334, 17.372], [8.126, 7.92, 21.002], [9.656, 5.242, 19.117], [4.616, 5.142, 21.082], [4.618, 9.331, 24.625], [4.62, 6.89, 24.69], [10.256, 1.341, 14.985], [6.367, 9.294, 22.672], [4.618, 4.077, 24.636], [9.87, 6.568, 22.865], [4.618, 1.635, 24.682], [9.87, 9.297, 22.67], [6.371, 8.041, 24.258], [2.825, 4.089, 20.537], [4.678, 10.381, 20.97], [2.87, 9.292, 22.671], [8.012, 6.55, 19.548], [8.25, 1.198, 19.07], [6.503, 2.673, 18.42], [6.168, 5.422, 19.224], [1.119, 5.451, 23.166], [9.87, 8.039, 24.252], [1.121, 4.077, 24.638], [1.12, 1.635, 24.684], [2.432, 3.156, 18.65], [2.87, 8.04, 24.258], [2.869, 1.318, 22.866], [1.166, 2.698, 20.756], [4.749, 1.186, 19.086], [9.87, 2.784, 24.265], [6.37, 2.784, 24.264], [8.703, 0.683, 17.023], [0.834, 6.51, 19.103], [8.119, 4.077, 24.64], [4.007, 2.766, 14.868], [2.868, 4.042, 22.682], [1.489, 8.065, 17.865], [6.517, 2.873, 14.77], [4.618, 0.202, 23.152], [1.115, 6.89, 24.688], [6.37, 1.318, 22.869], [9.897, 9.047, 20.57], [5.723, 3.247, 16.625], [8.12, 1.635, 24.686], [2.86, 9.26, 20.565], [3.04, 0.393, 13.996], [6.416, 7.794, 19.11], [1.068, 5.224, 20.9], [1.118, 9.33, 24.624], [1.043, 1.279, 19.273], [8.12, 0.205, 23.152], [4.572, 2.721, 20.357], [8.038, 5.164, 21.061], [6.444, 9.182, 20.569], [2.87, 2.784, 24.262], [5.44, 9.59, 13.607], [1.822, 3.047, 16.064], [1.106, 0.676, 17.105], [3.967, 8.628, 14.478], [10.424, 9.153, 15.113], [2.748, 7.256, 15.782], [6.399, 5.132, 16.441], [0.465, 8.561, 13.565], [4.711, 6.718, 19.553], [9.634, 7.705, 19.011], [4.367, 1.733, 17.161], [4.615, 6.958, 17.485], [2.832, 1.113, 15.89], [6.43, 0.096, 19.025], [2.365, 4.119, 17.166], [5.144, 3.042, 13.742], [3.713, 8.3, 19.012], [4.748, 7.685, 20.978], [3.069, 5.818, 19.321], [3.029, 8.122, 17.154], [10.136, 0.282, 16.146], [4.048, 4.653, 16.571], [2.899, 0.347, 19.173], [2.096, 8.591, 13.455], [8.01, 2.668, 20.565], [1.215, 7.96, 20.57]]}, "structure_after_r2SCAN": {"cell_angstrom": [10.5, 10.5, 30.0], "elements": "O O Si O Si O O O O O Si Si O O O O O O O Si O O Si O O O O O Si O O O O Si O Si O Si O O Si O O O Si O O O Si O Si Si Si Si Si O O O O O O O O O Si Si Si Si O Si O Si Hf O O O Hf Hf O O O O O O Hf Hf O O O O O O O O O O O O O O O Hf Hf O O Hf Hf O O Hf Hf O O O Hf O O Hf Hf Hf O Hf O O O O O Hf O O Hf Hf O Hf O O O O Hf Hf O O Hf Hf O O O Sc O O O V V O O O Sc O V V O O O V V O O O O O", "tags": "00010011011110000011101100110101000001010110010010111111110011111000000011221221212122212111122122222211211112222122112211212112221121111212111211111111111111111111111111", "positions_angstrom": [[3.497, 2.172, 6.407], [4.709, 10.22, 8.734], [0.591, 2.062, 8.769], [7.406, 2.544, 9.522], [2.102, 1.363, 6.418], [1.678, 7.81, 5.31], [0.81, 2.276, 10.326], [4.838, 4.7, 12.981], [9.574, 1.588, 8.426], [8.787, 0.487, 10.586], [6.056, 3.378, 9.283], [10.184, 5.756, 11.99], [6.139, 10.336, 11.112], [1.025, 2.388, 5.752], [9.637, 4.157, 6.5], [4.038, 8.484, 5.962], [7.383, 0.137, 8.376], [5.687, 0.768, 6.567], [4.62, 8.409, 10.684], [5.076, 5.186, 11.455], [10.36, 6.098, 10.41], [10.448, 8.305, 9.042], [4.722, 10.006, 10.392], [5.454, 3.824, 10.686], [1.365, 6.654, 7.69], [8.922, 6.267, 8.121], [8.193, 7.549, 10.238], [2.263, 7.777, 9.974], [2.509, 8.99, 6.068], [10.273, 9.736, 12.388], [2.26, 10.498, 5.542], [3.485, 0.255, 11.174], [4.19, 7.248, 8.338], [8.236, 1.189, 9.244], [9.948, 6.637, 5.775], [6.011, 10.142, 7.709], [7.526, 5.428, 6.081], [3.789, 7.282, 9.91], [5.747, 3.474, 6.482], [3.828, 5.866, 10.685], [4.978, 2.168, 7.022], [0.219, 6.924, 13.016], [0.385, 4.304, 12.192], [4.911, 2.234, 8.665], [9.001, 5.64, 6.629], [7.406, 8.322, 12.542], [5.216, 6.1, 6.442], [1.629, 1.094, 7.966], [0.72, 2.741, 11.867], [0.963, 3.523, 8.129], [5.068, 6.194, 16.149], [9.48, 7.05, 9.413], [6.675, 9.787, 12.59], [3.322, 1.16, 12.533], [7.607, 7.01, 11.649], [6.218, 6.277, 11.389], [5.058, 7.068, 14.822], [2.195, 2.335, 12.41], [6.573, 4.87, 8.535], [2.074, 9.091, 7.62], [7.889, 0.306, 13.014], [8.574, 5.846, 12.262], [9.989, 1.88, 12.459], [4.835, 1.867, 12.58], [9.233, 0.496, 12.132], [6.244, 4.941, 6.928], [4.938, 7.596, 6.97], [1.471, 7.997, 8.616], [6.199, 8.6, 7.242], [1.042, 6.544, 6.091], [1.518, 5.007, 5.807], [0.704, 3.779, 6.527], [9.853, 4.001, 20.415], [9.912, 2.69, 18.828], [6.387, 6.792, 22.785], [9.887, 4.269, 22.595], [6.342, 4.081, 20.425], [8.137, 5.677, 23.077], [8.132, 9.556, 24.531], [8.141, 10.679, 20.85], [6.387, 4.268, 22.594], [9.958, 10.685, 19.109], [2.886, 6.791, 22.787], [3.558, 9.763, 16.291], [4.636, 5.678, 23.077], [1.135, 0.429, 23.063], [8.14, 7.117, 24.597], [1.158, 10.683, 20.926], [9.886, 1.548, 22.777], [1.257, 5.532, 17.269], [8.139, 8.14, 20.902], [9.669, 5.443, 19.023], [4.633, 5.386, 20.979], [4.634, 9.557, 24.535], [4.636, 7.116, 24.6], [10.291, 1.426, 14.922], [6.384, 9.52, 22.582], [4.635, 4.303, 24.546], [9.887, 6.794, 22.775], [4.634, 1.861, 24.592], [9.887, 9.523, 22.58], [6.387, 8.266, 24.168], [2.837, 4.304, 20.443], [4.696, 10.601, 20.882], [2.886, 9.518, 22.581], [8.031, 6.768, 19.452], [8.264, 1.399, 19.002], [6.515, 2.862, 18.355], [6.186, 5.618, 19.132], [1.135, 5.677, 23.076], [9.887, 8.265, 24.162], [1.137, 4.303, 24.548], [1.136, 1.86, 24.594], [2.442, 3.369, 18.561], [2.886, 8.266, 24.168], [2.885, 1.544, 22.776], [1.186, 2.918, 20.673], [4.766, 1.389, 19.033], [9.886, 3.01, 24.175], [6.386, 3.01, 24.174], [8.73, 0.816, 16.958], [0.845, 6.71, 19.009], [8.135, 4.303, 24.55], [4.071, 2.895, 14.835], [2.884, 4.267, 22.592], [1.508, 8.266, 17.788], [6.582, 2.979, 14.712], [4.634, 0.428, 23.062], [1.131, 7.116, 24.598], [6.386, 1.544, 22.779], [9.92, 9.253, 20.486], [5.756, 3.394, 16.544], [8.136, 1.861, 24.596], [2.868, 9.474, 20.482], [3.054, 0.493, 13.978], [6.41, 7.996, 19.033], [1.078, 5.446, 20.807], [1.135, 9.556, 24.534], [1.057, 1.484, 19.2], [8.136, 0.431, 23.062], [4.58, 2.952, 20.274], [8.055, 5.389, 20.965], [6.456, 9.39, 20.483], [2.886, 3.01, 24.172], [5.453, 9.711, 13.594], [1.826, 3.204, 15.98], [1.126, 0.833, 17.046], [3.962, 8.761, 14.432], [10.479, 9.237, 15.075], [2.75, 7.417, 15.72], [6.392, 5.279, 16.367], [0.493, 8.616, 13.536], [4.733, 6.915, 19.497], [9.657, 7.915, 18.928], [4.372, 1.913, 17.114], [4.633, 7.13, 17.415], [2.85, 1.264, 15.856], [6.447, 0.295, 18.946], [2.36, 4.302, 17.064], [5.204, 3.12, 13.689], [3.726, 8.493, 18.952], [4.781, 7.898, 20.919], [3.077, 6.016, 19.227], [3.056, 8.284, 17.096], [10.163, 0.391, 16.1], [4.048, 4.811, 16.498], [2.913, 0.556, 19.099], [2.117, 8.697, 13.372], [8.026, 2.886, 20.484], [1.238, 8.176, 20.469]]}, "run_times": ["melt and quench of 2 cells with the learned potential PET-MAD, 64 runs (170 atoms): 3,135 to 6,532 s each on 4 vCPUs (AMD EPYC).", "r²SCAN relaxation, 127 runs (170 atoms): 95 to 1,466 s each on 16 vCPUs (AMD EPYC, Intel Xeon).", "HSE06 single point, 4 runs (170 atoms): 606 to 835 s each on 16 vCPUs (AMD EPYC)."]}